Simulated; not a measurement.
{"series": "Splitting the dimer of AlEtZ2, in the gas", "what_changes": "the ligand Z", "about": "These values are gathered from the members' own records, and the series may have further members that aren't given here. A pair of members is compared in the methods that have both. The methods disagree on it if two put it in opposite orders, each by more than any stated margin, and it's otherwise too close to tell if one is within that margin. Signs are counted likewise. A percentage is null where the mean size is within the margin. Agreement between methods doesn't show that they're right.", "quantities": [{"quantity": "the reaction's enthalpy at 298 K, in kJ/mol", "methods_and_checks": ["Single points, in Gaussian bases, on PBE0-D3(BJ) structures, with shared vibrational and spin–orbit terms. CCSD(T) is in a triple-zeta basis, with MP2's correction to quadruple zeta. A member may never have been made. The check that follows covers only the members that are marked as within it. On 20 measured enthalpies of splitting dimers (halides of Li, Na, K, Al, Ga, In, Sn and Fe, and Al2Me6), ωB97M-V is off by a mean of 5 kJ/mol (3.1%), and passes the marks that were set beforehand."], "members": [{"member": "AlH2Et (Z = H)", "note": "The dimer is bridged by 2 H.", "ωB97M-V": 142.8, "PBE0-D3(BJ)": 157.2, "r²SCAN-D4": 159.5, "ωB97M(2)": 143.9, "CCSD(T)": 147.3}, {"member": "AlMe2Et (Z = Me)", "note": "It's within the check. The dimer is bridged by 2 Me.", "ωB97M-V": 90.3, "PBE0-D3(BJ)": 100.1, "r²SCAN-D4": 99.7, "ωB97M(2)": 83.9, "CCSD(T)": 87.7}, {"member": "AlEtCl2 (Z = Cl)", "note": "It's within the check. The dimer is bridged by 2 Cl.", "ωB97M-V": 133.4, "PBE0-D3(BJ)": 137.7, "r²SCAN-D4": 133.3, "ωB97M(2)": 129.8, "CCSD(T)": 129.8}], "agreement": {"margin": 4.0, "all methods": {"on_each_member's_sign": {"agree": 3, "disagree": 0}, "on_each_pair's_order": {"agree": 3, "disagree": 0}}, "PBE0-D3(BJ) against ωB97M-V": {"on_each_member's_sign": {"agree": 3, "disagree": 0}, "on_each_pair's_order": {"agree": 3, "disagree": 0}, "mean_difference": 9.5, "mean_absolute_difference_as_percent_of_the_mean_size": 7.8, "mean_absolute_difference_in_changes_between_members_as_percent_of_their_mean_size": 19.2}, "r²SCAN-D4 against ωB97M-V": {"on_each_member's_sign": {"agree": 3, "disagree": 0}, "on_each_pair's_order": {"agree": 3, "disagree": 0}, "mean_difference": 8.67, "mean_absolute_difference_as_percent_of_the_mean_size": 7.1, "mean_absolute_difference_in_changes_between_members_as_percent_of_their_mean_size": 32.0}, "ωB97M(2) against ωB97M-V": {"on_each_member's_sign": {"agree": 3, "disagree": 0}, "on_each_pair's_order": {"agree": 3, "disagree": 0}, "mean_difference": -2.97, "mean_absolute_difference_as_percent_of_the_mean_size": 3.0, "mean_absolute_difference_in_changes_between_members_as_percent_of_their_mean_size": 14.3}, "CCSD(T) against ωB97M-V": {"on_each_member's_sign": {"agree": 3, "disagree": 0}, "on_each_pair's_order": {"agree": 3, "disagree": 0}, "mean_difference": -0.567, "mean_absolute_difference_as_percent_of_the_mean_size": 2.9, "mean_absolute_difference_in_changes_between_members_as_percent_of_their_mean_size": 15.4}}}]}